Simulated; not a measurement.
{"formula": "K8(H6TeO6)(P8O24)·2H2O", "space_group": "P-1", "property": "band gap under pressure", "method": {"name": "r²SCAN, from cells of slightly less and more volume with the shape and atoms relaxed, at 0 K", "program": "dft", "known_error": "In our tests of r²SCAN on nine mostly stiff crystals without moments, the gap's dE/d ln V was on average 1.0 eV from the measured one and its dE/dP 7 meV per GPa, though a soft crystal's error per GPa can be many times that."}, "notes": ["The slopes leave out spin–orbit coupling, which can change them.", "The remaining notes are on the crystal's structure and ground state.", "The gap in r²SCAN is typically 20 to 30% too narrow, by our tests."], "caution": "The crystal's structure or ground state is in some doubt; see the notes after the results.", "values": {"gap_slope_with_pressure_meV_per_GPa": 103, "gap_slope_with_log_volume_eV": -2.82, "least_direct_gap_slope_with_log_volume_eV": -2.96, "hydrostatic_bulk_modulus_GPa": 27.3}, "structure": {"cell": {"a": 7.539, "b": 10.64, "c": 11.283, "alpha": 66.97, "beta": 79.85, "gamma": 71.48}, "sites": [["K", "2i", 0.0778, 0.6179, 0.0218], ["K", "2i", 0.1594, 0.5871, 0.355], ["K", "2i", 0.2592, 0.1087, 0.5623], ["K", "2i", 0.3668, 0.0843, 0.151], ["H", "2i", 0.0496, 0.6597, 0.7096], ["H", "2i", 0.1501, 0.8903, 0.8366], ["H", "2i", 0.179, 0.1589, 0.84], ["H", "2i", 0.1597, 0.34, 0.2613], ["H", "2i", 0.3004, 0.8253, 0.0646], ["P", "2i", 0.2887, 0.805, 0.4669], ["P", "2i", 0.3721, 0.3202, 0.6713], ["P", "2i", 0.4313, 0.4209, 0.8652], ["P", "2i", 0.4353, 0.7191, 0.7207], ["Te", "1a", 0, 0, 0], ["O", "2i", 0.024, 0.9035, 0.8812], ["O", "2i", 0.0428, 0.1681, 0.8627], ["O", "2i", 0.0422, 0.3662, 0.2207], ["O", "2i", 0.1022, 0.8098, 0.4379], ["O", "2i", 0.2076, 0.3813, 0.5911], ["O", "2i", 0.264, 0.9308, 0.0254], ["O", "2i", 0.2956, 0.3657, 0.9697], ["O", "2i", 0.2944, 0.7315, 0.6222], ["O", "2i", 0.358, 0.9332, 0.4225], ["O", "2i", 0.3664, 0.8457, 0.76], ["O", "2i", 0.3631, 0.6478, 0.1223], ["O", "2i", 0.3666, 0.3195, 0.3299], ["O", "2i", 0.379, 0.4364, 0.7267], ["O", "2i", 0.3878, 0.5876, 0.8419], ["O", "2i", 0.3902, 0.1791, 0.7777], ["O", "2i", 0.4383, 0.6816, 0.4211]], "relaxed_in": "r²SCAN", "starting_structure": "a measured one from the Crystallography Open Database"}, "ground_state": {"method": "r²SCAN", "program": "dft", "energy_above_hull_meV_per_atom": 26, "band_gap_eV": 4.8, "band_gap_with_spin_orbit_eV": 4.81, "magnetic_order": "none"}, "notes_on_the_results": {"notes": ["With 2% less and more volume (steps of 0.02 in ln V), and the shape and atoms relaxed, the pressure changes by +0.58 and −0.51 GPa, which is a bulk modulus of 27.3 GPa. Each 1% of volume changes a by 0.15%, b by 0.22% and c by 0.67%, and the angles too.", "The r²SCAN gap changes by +56 meV when squeezed and by −57 meV when stretched, so dE/d ln V is −2.82 eV and dE/dP is 103.3 meV per GPa.", "The least direct gap changes by +59 meV when squeezed and by −59 meV when stretched, so its dE/d ln V is −2.96 eV and its dE/dP is 108.5 meV per GPa.", "The remaining notes are on the crystal's structure and ground state.", "Learned potentials relaxed some other structures of this formula and put them higher, and DFT didn't calculate them, so one may still be lower."]}, "run_times": {"this_property": ["r²SCAN relaxation in a fixed cell, 11 runs (59 atoms, 60 k-points): from 52 s (5 steps) to 6.7 min (11 steps) on 16 vCPUs, summing to 39 min.", "r²SCAN single point with band energies, 3 runs (59 atoms, 18 k-points, bands at 65 k-points): 28 to 54 s each on 16 vCPUs, summing to 2.1 min.", "Together these used 11 vCPU-hours."]}}